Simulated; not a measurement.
{"material": "amorphous Zr₀.₈Dy₀.₂O₁.₉ on InGaAs₂", "family": "amorphous insulators on silicon, germanium and other cubic channels", "design": {"channel": "InGaAs2", "host": "Zr", "guest": "Dy", "share": 0.2, "nitrogen": 0}, "what": "one periodic stack of amorphous Zr₀.₈Dy₀.₂O₁.₉ and InGaAs₂(001), with two interfaces", "formula": "Dy10Ga24In24Zr40As40O107", "method": "A stack is periodic, with two abrupt interfaces on InGaAs₂(001), and has no native oxide, interlayer or hydrogen. No fixed charge is added. Both of the channel's faces end in Ga and In. The insulator has just enough extra anions to take the electrons of the faces' cut bonds. The channel is an unstrained, ordered cell of eight atoms, and not a random alloy. The insulator was melted and quenched between the faces by the learned potential PET-MAD, with every mass set to 25 u, under restraints that keep the channel whole, its back bonds free of anions, the anions apart and the film unpolarised. Then r²SCAN relaxed it for up to about eight steps at one k-point, with the channel's inner planes held, and lined up the two sides by the potentials at their atoms. The insulator's edges are medians over 3 cells of the glass alone, which PET-MAD quenched and r²SCAN relaxed. They are from PBE0 with 1/ε∞ of exact exchange, in one snapshot of PET-MAD's zero-point and 300 K vibrations. The channel's edges are HSE06's at r²SCAN's lattice, with the valence edge raised as spin–orbit coupling raises r²SCAN's. The code is our DFT code, but for the channel's lattice and spin–orbit shift and the glass's ε∞, which are VASP's. VASP is version 6.6.1, in our patched build r9 for the channel, and its unpatched build for the permittivity. Stacks and cells of the glass are tested by their structures, with limits of our own, and those that fail are left out of the means. A stack fails if no chain of bonds leads through its insulator, if it holds a molecule of N₂, or if it partly crystallised. A cell of the glass fails for either of the last two reasons, and also counts as partly crystallised if neighbouring cations' bond-order vectors q₆ overlap by over 0.5 on average. One with a bond between two anions is also run in r²SCAN on 2×2×2 k-points, and fails unless it has a gap of at least 0.5 eV there. Any that fail several tests are counted under only one. The method's own check against measurements was made without these tests.", "check_against_measurements": {"summary": "This method failed its check, against internal photoemission from one group on 12 channels and photoemission from seven groups on silicon. Between channels, a change in the insulator's conduction edge over the channel's valence edge was 0.68 eV off (root mean square), where 0.5 was allowed and predicting no change gives 0.70. A change of insulator was 0.69 eV off for electrons, against 0.64, and 0.87 for holes, against 0.92. Without silica, both were about twice as far off as predicting no change. Against internal photoemission, the conduction edges of insulators other than silica lay 0.5 eV too low on silicon, on average, and 0.5 eV too high on germanium. Barriers for holes were 0.7 eV too high on average, and Al₂O₃'s and HfO₂'s on silicon 0.9 to 2.3 eV too high. Nine of the alloy channels weren't compared, SiGe among them. The channel's gap, which the barrier for electrons subtracts, is unchecked, as are the density, the permittivity and the bonds.", "properties": {}}, "known_limit": "Where our DFT code holds a lanthanide's 4f shell in the core, it uses pslibrary's PAW files with an added f projector. That projector was set by agreement with VASP, so a repeat in VASP isn't wholly independent.", "caveats": ["The potential feels no long-range field, and it sets where the ions near the interface end up, and so the interface's dipole. Melting eight pairs again in r²SCAN moved their mean barriers by up to 0.7 eV, and the standard errors leave that out.", "A stack has a gap if r²SCAN gives it over 0.3 eV at its one k-point. The others are averaged in, and the mean is unsound if they are the majority.", "The learned potential treated Dy as Y. DFT has Dy with its 4f shell in the core, so the edges leave out any 4f levels.", "By our own rule, a cell is partly crystallised if its cations' strongest Bragg peak is over half a perfect crystal's. Glassy ones have 0.15 to 0.4 of it, and some lie between.", "The hybrid's gaps of these glasses can miss those of real films by about 2 eV either way. Silica's is 9.9 eV against a measured 8.9 (Afanas'ev and Stesmans, 2000)."], "this_stack": {"electron_barrier_ev": 2.255, "hole_barrier_ev": 2.433, "r2scan_gap_at_one_k_point_ev": 1.503}, "mean_of_all_stacks": {"electron_barrier_ev": 2.265, "hole_barrier_ev": 2.423, "percent_with_a_gap": 100.0}, "stacks_in_the_mean": "10 of 10", "partly_crystallised": false, "strongest_bragg_peak_of_the_cations": 0.222, "mean_atom_of_the_channel_faces": {"bonds_to_insulator_anions": 2.125, "bonds_to_insulator_cations": 0.125, "bonds_along_the_face": 0.0, "share_with_under_four_bonds": 0.0}, "largest_force_left_ev_angstrom": 0.11, "quench_ps": 13.8, "structure_from_learned_potential": {"lattice_angstrom": [[11.782, 0.0, 0.0], [0.0, 11.782, 0.0], [0.0, 0.0, 32.21]], "sites_fractional": [["Ga", 0.0251, 0.014, 0.4535], ["In", 0.23, 0.2199, 0.4586], ["Ga", 0.9757, 0.4984, 0.4536], ["In", 0.2654, 0.7756, 0.4534], ["Ga", 0.4681, 0.9902, 0.4605], ["In", 0.7994, 0.2332, 0.4702], ["Ga", 0.5073, 0.5096, 0.4546], ["In", 0.7273, 0.7343, 0.4615], ["As", 0.1138, 0.3737, 0.4146], ["As", 0.3797, 0.1218, 0.4106], ["As", 0.1168, 0.8761, 0.4077], ["As", 0.3825, 0.6273, 0.4111], ["As", 0.6207, 0.3587, 0.4203], ["As", 0.8924, 0.1254, 0.4098], ["As", 0.6072, 0.8768, 0.4165], ["As", 0.8728, 0.6319, 0.4108], ["Ga", 0.0025, 0.2557, 0.3654], ["In", 0.2509, 0.0003, 0.3632], ["Ga", 0.9973, 0.7496, 0.365], ["In", 0.2471, 0.4971, 0.3668], ["Ga", 0.502, 0.2527, 0.3681], ["In", 0.7464, 0.9976, 0.3678], ["Ga", 0.5011, 0.7513, 0.3663], ["In", 0.7415, 0.4908, 0.368], ["As", 0.1151, 0.125, 0.3201], ["As", 0.385, 0.375, 0.3201], ["As", 0.1151, 0.625, 0.3201], ["As", 0.385, 0.875, 0.3201], ["As", 0.6151, 0.125, 0.3201], ["As", 0.885, 0.375, 0.3201], ["As", 0.6151, 0.625, 0.3201], ["As", 0.885, 0.875, 0.3201], ["Ga", 0.0, 0.0, 0.2743], ["In", 0.25, 0.25, 0.2743], ["Ga", 0.0, 0.5, 0.2743], ["In", 0.25, 0.75, 0.2743], ["Ga", 0.5, 0.0, 0.2743], ["In", 0.75, 0.25, 0.2743], ["Ga", 0.5, 0.5, 0.2743], ["In", 0.75, 0.75, 0.2743], ["As", 0.1151, 0.375, 0.2286], ["As", 0.385, 0.125, 0.2286], ["As", 0.1151, 0.875, 0.2286], ["As", 0.385, 0.625, 0.2286], ["As", 0.6151, 0.375, 0.2286], ["As", 0.885, 0.125, 0.2286], ["As", 0.6151, 0.875, 0.2286], ["As", 0.885, 0.625, 0.2286], ["Ga", 0.0, 0.25, 0.1829], ["In", 0.25, 0.0, 0.1829], ["Ga", 0.0, 0.75, 0.1829], ["In", 0.25, 0.5, 0.1829], ["Ga", 0.5, 0.25, 0.1829], ["In", 0.75, 0.0, 0.1829], ["Ga", 0.5, 0.75, 0.1829], ["In", 0.75, 0.5, 0.1829], ["As", 0.1151, 0.125, 0.1372], ["As", 0.385, 0.375, 0.1372], ["As", 0.1151, 0.625, 0.1372], ["As", 0.385, 0.875, 0.1372], ["As", 0.6151, 0.125, 0.1372], ["As", 0.885, 0.375, 0.1372], ["As", 0.6151, 0.625, 0.1372], ["As", 0.885, 0.875, 0.1372], ["Ga", 0.9968, 0.0047, 0.0911], ["In", 0.2465, 0.2573, 0.0894], ["Ga", 0.0049, 0.5006, 0.0947], ["In", 0.2477, 0.7555, 0.0895], ["Ga", 0.4961, 0.0026, 0.0908], ["In", 0.7472, 0.2543, 0.0912], ["Ga", 0.4966, 0.5085, 0.0905], ["In", 0.7424, 0.7587, 0.0898], ["As", 0.1218, 0.3998, 0.0445], ["As", 0.3879, 0.1328, 0.0447], ["As", 0.1164, 0.8917, 0.0426], ["As", 0.3915, 0.6443, 0.0414], ["As", 0.6188, 0.3907, 0.0467], ["As", 0.8876, 0.1346, 0.0457], ["As", 0.6114, 0.8888, 0.0405], ["As", 0.8963, 0.631, 0.0523], ["Ga", 0.9805, 0.292, 0.0053], ["In", 0.2531, 0.0183, 0.9951], ["Ga", 0.0242, 0.7326, 0.0065], ["In", 0.2514, 0.534, 0.9939], ["Ga", 0.5258, 0.2453, 0.0031], ["In", 0.7395, 0.0322, 0.9984], ["Ga", 0.4696, 0.8014, 0.9923], ["In", 0.7696, 0.5102, 0.0053], ["O", 0.7362, 0.8716, 0.8764], ["Zr", 0.87, 0.9053, 0.5413], ["O", 0.3838, 0.3042, 0.8717], ["O", 0.5208, 0.579, 0.6007], ["Zr", 0.4107, 0.4598, 0.6319], ["Dy", 0.5774, 0.4741, 0.8183], ["O", 0.9263, 0.9459, 0.488], ["O", 0.3604, 0.6916, 0.534], ["O", 0.0489, 0.5678, 0.8897], ["O", 0.392, 0.9807, 0.5808], ["O", 0.8758, 0.3512, 0.8819], ["Zr", 0.389, 0.6832, 0.7012], ["O", 0.7964, 0.7542, 0.5202], ["O", 0.3679, 0.8263, 0.6722], ["O", 0.7881, 0.107, 0.6418], ["Zr", 0.8192, 0.159, 0.5754], ["O", 0.356, 0.3101, 0.6574], ["Dy", 0.3379, 0.947, 0.899], ["Zr", 0.7853, 0.9588, 0.6744], ["Zr", 0.7968, 0.2924, 0.827], ["O", 0.8628, 0.4517, 0.5742], ["Dy", 0.7652, 0.2733, 0.9303], ["O", 0.9838, 0.826, 0.8766], ["O", 0.3384, 0.5382, 0.9354], ["Zr", 0.695, 0.4555, 0.5959], ["O", 0.9792, 0.2508, 0.5903], ["Zr", 0.8438, 0.766, 0.8325], ["O", 0.2274, 0.4933, 0.5029], ["O", 0.4538, 0.5003, 0.6999], ["O", 0.1282, 0.3684, 0.6433], ["Zr", 0.5916, 0.8962, 0.843], ["Zr", 0.3948, 0.3658, 0.7332], ["O", 0.3513, 0.9719, 0.7469], ["O", 0.4576, 0.0766, 0.6701], ["O", 0.5081, 0.0097, 0.8794], ["O", 0.1074, 0.9744, 0.7763], ["Zr", 0.0871, 0.1756, 0.9144], ["Zr", 0.9467, 0.6638, 0.6942], ["O", 0.6216, 0.0148, 0.7993], ["O", 0.4425, 0.8008, 0.8503], ["O", 0.397, 0.4054, 0.7936], ["O", 0.6016, 0.3327, 0.9006], ["O", 0.2493, 0.1974, 0.5716], ["O", 0.2665, 0.6878, 0.7495], ["Zr", 0.0627, 0.3822, 0.7568], ["O", 0.5937, 0.6281, 0.4824], ["O", 0.6131, 0.5643, 0.7623], ["O", 0.558, 0.7962, 0.5671], ["O", 0.628, 0.4462, 0.5434], ["Zr", 0.3838, 0.1719, 0.6113], ["O", 0.2156, 0.7576, 0.5893], ["Zr", 0.0798, 0.9256, 0.8337], ["O", 0.9527, 0.7963, 0.5804], ["O", 0.2227, 0.3882, 0.7253], ["O", 0.7564, 0.2942, 0.6127], ["O", 0.9276, 0.1977, 0.5208], ["O", 0.926, 0.8531, 0.6698], ["O", 0.0039, 0.5476, 0.5075], ["Zr", 0.7873, 0.0281, 0.7683], ["Zr", 0.287, 0.8716, 0.5482], ["O", 0.905, 0.0262, 0.7212], ["O", 0.4442, 0.4702, 0.5068], ["Zr", 0.2484, 0.3559, 0.8315], ["O", 0.9446, 0.385, 0.8038], ["Zr", 0.1953, 0.2467, 0.6844], ["Zr", 0.5606, 0.9837, 0.5625], ["O", 0.1608, 0.7706, 0.8199], ["Zr", 0.2859, 0.3651, 0.5393], ["O", 0.5889, 0.3993, 0.6444], ["O", 0.7459, 0.147, 0.8713], ["O", 0.4334, 0.3266, 0.9689], ["O", 0.8582, 0.3688, 0.9804], ["O", 0.1581, 0.4892, 0.806], ["O", 0.4798, 0.7654, 0.7531], ["O", 0.7807, 0.6417, 0.7101], ["O", 0.1494, 0.9201, 0.6668], ["O", 0.9598, 0.5235, 0.6568], ["O", 0.1671, 0.7698, 0.5073], ["Zr", 0.1403, 0.5391, 0.6342], ["Dy", 0.8948, 0.6309, 0.5586], ["Zr", 0.0858, 0.7106, 0.9128], ["O", 0.9051, 0.1411, 0.932], ["Zr", 0.1889, 0.6199, 0.5373], ["O", 0.6882, 0.097, 0.7148], ["O", 0.2986, 0.5813, 0.6588], ["O", 0.2477, 0.1163, 0.6453], ["O", 0.4278, 0.3324, 0.581], ["Dy", 0.3332, 0.8241, 0.7911], ["O", 0.3716, 0.9065, 0.9687], ["O", 0.085, 0.6979, 0.6553], ["O", 0.6308, 0.2932, 0.8114], ["O", 0.3657, 0.2597, 0.4989], ["O", 0.2515, 0.7671, 0.9029], ["O", 0.648, 0.1746, 0.9762], ["O", 0.8239, 0.6572, 0.8822], ["Zr", 0.4024, 0.6727, 0.901], ["Zr", 0.6464, 0.7316, 0.7429], ["O", 0.9519, 0.7573, 0.955], ["O", 0.5681, 0.6834, 0.682], ["O", 0.134, 0.6586, 0.974], ["O", 0.0675, 0.5735, 0.5801], ["O", 0.1561, 0.9649, 0.5689], ["O", 0.3576, 0.902, 0.4873], ["O", 0.0298, 0.7705, 0.7395], ["O", 0.7439, 0.6274, 0.6063], ["Zr", 0.0874, 0.8386, 0.6166], ["O", 0.8879, 0.9278, 0.8115], ["Zr", 0.25, 0.0998, 0.7764], ["O", 0.1534, 0.2945, 0.8783], ["O", 0.0872, 0.2415, 0.9693], ["O", 0.1268, 0.0933, 0.4883], ["Zr", 0.1131, 0.6493, 0.778], ["O", 0.2104, 0.0576, 0.9319], ["O", 0.728, 0.648, 0.9678], ["O", 0.5059, 0.7412, 0.94], ["O", 0.9511, 0.0344, 0.5761], ["O", 0.5382, 0.0497, 0.5068], ["O", 0.276, 0.4952, 0.5866], ["O", 0.7368, 0.0008, 0.5591], ["O", 0.6751, 0.883, 0.6364], ["O", 0.7771, 0.3436, 0.6934], ["O", 0.0288, 0.5446, 0.7358], ["O", 0.4065, 0.1417, 0.8021], ["Dy", 0.6507, 0.4871, 0.7036], ["Zr", 0.6752, 0.2328, 0.6691], ["Zr", 0.5049, 0.6101, 0.537], ["Zr", 0.9674, 0.3691, 0.534], ["O", 0.7277, 0.8804, 0.7295], ["O", 0.8453, 0.1687, 0.7898], ["Zr", 0.7927, 0.7595, 0.9321], ["O", 0.1237, 0.3064, 0.525], ["O", 0.55, 0.1435, 0.5876], ["O", 0.1702, 0.2527, 0.792], ["Zr", 0.0463, 0.9377, 0.7168], ["Dy", 0.5093, 0.1087, 0.7406], ["O", 0.5532, 0.2885, 0.7189], ["Zr", 0.6165, 0.7315, 0.6217], ["Zr", 0.0901, 0.1324, 0.5522], ["O", 0.7161, 0.2232, 0.5269], ["O", 0.2474, 0.9828, 0.8376], ["Zr", 0.8528, 0.0244, 0.8916], ["O", 0.1653, 0.0839, 0.717], ["O", 0.0278, 0.2812, 0.7088], ["O", 0.6861, 0.7694, 0.8058], ["Zr", 0.9178, 0.5042, 0.8525], ["O", 0.8801, 0.3893, 0.4788], ["O", 0.7575, 0.4747, 0.8317], ["O", 0.7947, 0.9382, 0.9466], ["Dy", 0.9369, 0.3426, 0.6501], ["Zr", 0.3137, 0.9876, 0.6826], ["O", 0.9491, 0.6455, 0.8112], ["Dy", 0.5401, 0.2754, 0.5275], ["O", 0.0169, 0.0556, 0.871], ["Zr", 0.4518, 0.4, 0.915], ["Dy", 0.5303, 0.1838, 0.8512], ["O", 0.4842, 0.5443, 0.8731], ["O", 0.3353, 0.1989, 0.7293]]}, "structure_after_r2scan": {"lattice_angstrom": [[11.782, 0.0, 0.0], [0.0, 11.782, 0.0], [0.0, 0.0, 32.21]], "sites_fractional": [["Ga", 0.0208, 0.0033, 0.4524], ["In", 0.2254, 0.2105, 0.46], ["Ga", 0.9769, 0.4928, 0.4525], ["In", 0.2632, 0.7648, 0.4532], ["Ga", 0.4657, 0.9808, 0.4653], ["In", 0.8005, 0.2303, 0.4697], ["Ga", 0.5074, 0.4969, 0.4549], ["In", 0.7229, 0.7223, 0.461], ["As", 0.1153, 0.368, 0.4144], ["As", 0.3813, 0.1157, 0.4129], ["As", 0.1172, 0.8686, 0.4071], ["As", 0.3853, 0.6215, 0.4112], ["As", 0.6229, 0.3522, 0.4193], ["As", 0.8934, 0.1223, 0.4091], ["As", 0.6051, 0.8719, 0.4181], ["As", 0.873, 0.6282, 0.4103], ["Ga", 0.002, 0.2539, 0.3653], ["In", 0.2504, 0.9987, 0.3642], ["Ga", 0.9956, 0.7471, 0.3646], ["In", 0.2465, 0.4952, 0.3672], ["Ga", 0.4998, 0.2483, 0.3686], ["In", 0.7445, 0.9949, 0.3689], ["Ga", 0.4998, 0.7497, 0.3667], ["In", 0.7407, 0.4889, 0.368], ["As", 0.1151, 0.125, 0.3201], ["As", 0.385, 0.375, 0.3201], ["As", 0.1151, 0.625, 0.3201], ["As", 0.385, 0.875, 0.3201], ["As", 0.6151, 0.125, 0.3201], ["As", 0.885, 0.375, 0.3201], ["As", 0.6151, 0.625, 0.3201], ["As", 0.885, 0.875, 0.3201], ["Ga", 0.0, 0.0, 0.2743], ["In", 0.25, 0.25, 0.2743], ["Ga", 0.0, 0.5, 0.2743], ["In", 0.25, 0.75, 0.2743], ["Ga", 0.5, 0.0, 0.2743], ["In", 0.75, 0.25, 0.2743], ["Ga", 0.5, 0.5, 0.2743], ["In", 0.75, 0.75, 0.2743], ["As", 0.1151, 0.375, 0.2286], ["As", 0.385, 0.125, 0.2286], ["As", 0.1151, 0.875, 0.2286], ["As", 0.385, 0.625, 0.2286], ["As", 0.6151, 0.375, 0.2286], ["As", 0.885, 0.125, 0.2286], ["As", 0.6151, 0.875, 0.2286], ["As", 0.885, 0.625, 0.2286], ["Ga", 0.0, 0.25, 0.1829], ["In", 0.25, 0.0, 0.1829], ["Ga", 0.0, 0.75, 0.1829], ["In", 0.25, 0.5, 0.1829], ["Ga", 0.5, 0.25, 0.1829], ["In", 0.75, 0.0, 0.1829], ["Ga", 0.5, 0.75, 0.1829], ["In", 0.75, 0.5, 0.1829], ["As", 0.1151, 0.125, 0.1372], ["As", 0.385, 0.375, 0.1372], ["As", 0.1151, 0.625, 0.1372], ["As", 0.385, 0.875, 0.1372], ["As", 0.6151, 0.125, 0.1372], ["As", 0.885, 0.375, 0.1372], ["As", 0.6151, 0.625, 0.1372], ["As", 0.885, 0.875, 0.1372], ["Ga", 0.9982, 0.0017, 0.091], ["In", 0.2488, 0.2534, 0.0895], ["Ga", 0.0069, 0.4977, 0.0943], ["In", 0.2493, 0.7528, 0.089], ["Ga", 0.4979, 0.9987, 0.0906], ["In", 0.7497, 0.2506, 0.0914], ["Ga", 0.4977, 0.5054, 0.0904], ["In", 0.7442, 0.7555, 0.09], ["As", 0.1207, 0.3913, 0.0438], ["As", 0.3857, 0.1239, 0.0445], ["As", 0.1127, 0.8829, 0.0417], ["As", 0.3917, 0.6378, 0.0407], ["As", 0.616, 0.3815, 0.0466], ["As", 0.8872, 0.1284, 0.0453], ["As", 0.6098, 0.8801, 0.0403], ["As", 0.8932, 0.6235, 0.0518], ["Ga", 0.9791, 0.2829, 0.0039], ["In", 0.2521, 0.0062, 0.9948], ["Ga", 0.0214, 0.7215, 0.0055], ["In", 0.2504, 0.5232, 0.9942], ["Ga", 0.5251, 0.2329, 0.0034], ["In", 0.7404, 0.0205, 0.9985], ["Ga", 0.469, 0.791, 0.9911], ["In", 0.7684, 0.4974, 0.0057], ["O", 0.7322, 0.8521, 0.8758], ["Zr", 0.8691, 0.889, 0.5385], ["O", 0.3824, 0.2884, 0.8709], ["O", 0.5156, 0.5599, 0.6012], ["Zr", 0.409, 0.437, 0.6322], ["Dy", 0.5705, 0.4511, 0.8186], ["O", 0.916, 0.9323, 0.4839], ["O", 0.3551, 0.674, 0.5332], ["O", 0.0453, 0.5463, 0.8892], ["O", 0.3925, 0.9541, 0.5831], ["O", 0.874, 0.3291, 0.8814], ["Zr", 0.3807, 0.6587, 0.7018], ["O", 0.7957, 0.7368, 0.5192], ["O", 0.3539, 0.8019, 0.6736], ["O", 0.7871, 0.0855, 0.6405], ["Zr", 0.822, 0.1441, 0.5726], ["O", 0.3521, 0.2878, 0.6586], ["Dy", 0.3331, 0.927, 0.8988], ["Zr", 0.7754, 0.9369, 0.6729], ["Zr", 0.7908, 0.2709, 0.8269], ["O", 0.8529, 0.4329, 0.5684], ["Dy", 0.7614, 0.2582, 0.9306], ["O", 0.9791, 0.8025, 0.8755], ["O", 0.3379, 0.5233, 0.9361], ["Zr", 0.6924, 0.4342, 0.5949], ["O", 0.9827, 0.2354, 0.5892], ["Zr", 0.8382, 0.7442, 0.8322], ["O", 0.2236, 0.473, 0.5031], ["O", 0.4509, 0.4771, 0.6989], ["O", 0.1243, 0.3448, 0.6447], ["Zr", 0.5857, 0.8758, 0.8429], ["Zr", 0.3907, 0.3426, 0.7322], ["O", 0.3459, 0.9488, 0.7478], ["O", 0.4477, 0.0508, 0.6712], ["O", 0.5022, 0.9901, 0.8785], ["O", 0.1022, 0.9481, 0.7756], ["Zr", 0.0822, 0.1561, 0.9137], ["Zr", 0.9386, 0.638, 0.6927], ["O", 0.6142, 0.9915, 0.7981], ["O", 0.4361, 0.7821, 0.8495], ["O", 0.3927, 0.3842, 0.7924], ["O", 0.5996, 0.3186, 0.8999], ["O", 0.2514, 0.1754, 0.5717], ["O", 0.2589, 0.6634, 0.7497], ["Zr", 0.0564, 0.3594, 0.7575], ["O", 0.5931, 0.6138, 0.4831], ["O", 0.6077, 0.5393, 0.7622], ["O", 0.5539, 0.7714, 0.5668], ["O", 0.6172, 0.4186, 0.5442], ["Zr", 0.3792, 0.1503, 0.6144], ["O", 0.2066, 0.7305, 0.588], ["Zr", 0.0721, 0.9043, 0.8335], ["O", 0.9515, 0.7792, 0.5782], ["O", 0.2178, 0.365, 0.7257], ["O", 0.7578, 0.2746, 0.6115], ["O", 0.9274, 0.193, 0.5197], ["O", 0.9145, 0.8292, 0.6683], ["O", 0.0054, 0.5452, 0.506], ["Zr", 0.7796, 0.0035, 0.7673], ["Zr", 0.2879, 0.8489, 0.5492], ["O", 0.8956, 0.0017, 0.72], ["O", 0.4379, 0.4598, 0.5054], ["Zr", 0.2455, 0.3328, 0.8301], ["O", 0.9363, 0.3641, 0.8032], ["Zr", 0.1894, 0.223, 0.6863], ["Zr", 0.5641, 0.9578, 0.5699], ["O", 0.1527, 0.7482, 0.8191], ["Zr", 0.2893, 0.3476, 0.5395], ["O", 0.5872, 0.3768, 0.6437], ["O", 0.739, 0.1291, 0.8716], ["O", 0.4326, 0.3114, 0.9686], ["O", 0.8559, 0.3583, 0.9789], ["O", 0.1527, 0.4654, 0.805], ["O", 0.472, 0.7391, 0.7535], ["O", 0.7721, 0.616, 0.7085], ["O", 0.1394, 0.8971, 0.667], ["O", 0.9502, 0.4977, 0.6551], ["O", 0.164, 0.7518, 0.5061], ["Zr", 0.1361, 0.5133, 0.6334], ["Dy", 0.89, 0.614, 0.5585], ["Zr", 0.0818, 0.6897, 0.9121], ["O", 0.8975, 0.1225, 0.9329], ["Zr", 0.1808, 0.601, 0.536], ["O", 0.6801, 0.0711, 0.7123], ["O", 0.2918, 0.5564, 0.6593], ["O", 0.2396, 0.0942, 0.6458], ["O", 0.4266, 0.3093, 0.5825], ["Dy", 0.3254, 0.8006, 0.7913], ["O", 0.3696, 0.8954, 0.9682], ["O", 0.0734, 0.672, 0.6518], ["O", 0.6244, 0.2714, 0.8106], ["O", 0.3686, 0.2426, 0.4992], ["O", 0.247, 0.7488, 0.9022], ["O", 0.6458, 0.161, 0.9761], ["O", 0.8191, 0.6363, 0.8823], ["Zr", 0.4, 0.6562, 0.901], ["Zr", 0.6385, 0.7073, 0.743], ["O", 0.9476, 0.7403, 0.954], ["O", 0.5604, 0.6646, 0.6817], ["O", 0.1311, 0.6451, 0.9737], ["O", 0.0618, 0.5292, 0.5774], ["O", 0.1564, 0.9422, 0.5695], ["O", 0.3527, 0.8893, 0.4884], ["O", 0.0232, 0.745, 0.7375], ["O", 0.7397, 0.6085, 0.6053], ["Zr", 0.083, 0.8178, 0.6156], ["O", 0.8839, 0.9031, 0.809], ["Zr", 0.2435, 0.0759, 0.7774], ["O", 0.1511, 0.27, 0.8766], ["O", 0.0819, 0.2303, 0.967], ["O", 0.1242, 0.0773, 0.4878], ["Zr", 0.1049, 0.6263, 0.7776], ["O", 0.2068, 0.0409, 0.9311], ["O", 0.7205, 0.6319, 0.9675], ["O", 0.5038, 0.733, 0.9381], ["O", 0.9521, 0.0193, 0.5714], ["O", 0.5329, 0.0317, 0.5135], ["O", 0.2754, 0.4734, 0.5872], ["O", 0.7374, 0.9838, 0.5576], ["O", 0.6588, 0.8709, 0.632], ["O", 0.772, 0.3176, 0.6924], ["O", 0.0223, 0.5203, 0.7347], ["O", 0.3988, 0.1229, 0.8028], ["Dy", 0.6485, 0.4606, 0.7039], ["Zr", 0.6709, 0.2081, 0.6669], ["Zr", 0.4998, 0.5937, 0.5373], ["Zr", 0.9773, 0.3607, 0.5343], ["O", 0.7169, 0.8562, 0.7273], ["O", 0.8324, 0.1459, 0.7885], ["Zr", 0.7871, 0.7416, 0.932], ["O", 0.1304, 0.2839, 0.5227], ["O", 0.5507, 0.1216, 0.5936], ["O", 0.1631, 0.2287, 0.7914], ["Zr", 0.037, 0.9132, 0.717], ["Dy", 0.5029, 0.086, 0.7403], ["O", 0.547, 0.2635, 0.7177], ["Zr", 0.6108, 0.7084, 0.6222], ["Zr", 0.0932, 0.1156, 0.5517], ["O", 0.7153, 0.2012, 0.5251], ["O", 0.2398, 0.9619, 0.8372], ["Zr", 0.8445, 0.0071, 0.8927], ["O", 0.1594, 0.0594, 0.7175], ["O", 0.0226, 0.2565, 0.7096], ["O", 0.6808, 0.7485, 0.8053], ["Zr", 0.9109, 0.4833, 0.8531], ["O", 0.8884, 0.3816, 0.4786], ["O", 0.7509, 0.451, 0.8323], ["O", 0.7874, 0.9203, 0.9469], ["Dy", 0.9338, 0.3163, 0.6508], ["Zr", 0.3039, 0.9643, 0.6839], ["O", 0.9406, 0.6221, 0.8102], ["Dy", 0.5377, 0.2382, 0.5316], ["O", 0.0078, 0.0345, 0.871], ["Zr", 0.4494, 0.3839, 0.9147], ["Dy", 0.5237, 0.1648, 0.8513], ["O", 0.4793, 0.5278, 0.8726], ["O", 0.3293, 0.175, 0.7297]]}, "definitions": "The barrier for holes is the channel's valence edge less the insulator's, and that for electrons is the insulator's conduction edge less the channel's. By our own rule, the glass's valence edge passes over one filled level for every 20 anions, which in oxides usually puts it 0.2 to 0.7 eV under the highest, and with nitrogen can put it further. Its conduction edge passes over up to as many empty levels that are spread over fewer than ten atoms.", "run_times": ["r²SCAN and HSE06 on the channel's crystal in our DFT code (8 atoms): 279 s on 16 vCPUs (AMD EPYC).", "melt, quench and vibrations of the glass with PET-MAD, 6 runs (87 atoms): 857 to 2,019 s each on 4 vCPUs (AMD EPYC, Intel Xeon).", "r²SCAN relaxation of the glass in our DFT code, 6 runs (87 atoms): 115 to 360 s each on 16 vCPUs (AMD EPYC, Intel Xeon).", "levels of the glass in our DFT code, once with HSE06 and twice with dielectric-dependent PBE0, 6 runs (87 atoms): 137 to 393 s each on 16 vCPUs (AMD EPYC, Intel Xeon).", "melt and quench of the insulator on the channel with PET-MAD, 10 runs (245 atoms): 745 to 2,674 s each on 16 vCPUs (AMD EPYC, Intel Xeon).", "r²SCAN relaxation of the stack in our DFT code, 10 runs (245 atoms): 249 to 800 s each on 16 vCPUs (AMD EPYC, Intel Xeon)."]}